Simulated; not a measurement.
{"formula": "ScMgCo", "space_group": "Cmcm", "property": "magnetic ordering temperature, exchange couplings and magnons", "method": {"name": "r²SCAN linear response, with a classical Monte Carlo", "program": "The DFT code and UppASD 6.0.2"}, "notes": ["The spins are turned slightly, with all the electrons free to relax, and the energy is mapped on E = −Σ J e·e over pairs of unit vectors, so a positive J favours parallel spins.", "The Curie–Weiss temperature is much rougher than an ordering temperature, and can have the wrong sign where couplings compete.", "A coupling's neighbours are the number of such pairs that an atom of its first site has, on average.", "The remaining notes are on the crystal's structure and ground state.", "r²SCAN puts the magnetic metals Cr, Fe and Co too low in energy beside many of their compounds, so one that has been made can seem unstable, most of all where that element is among its competing phases.", "r²SCAN can give a metal moments that are too large, or that the real one lacks, and can choose the wrong order."], "caution": "Some of these results are doubtful; see the notes after them.", "values": {"curie_temperature_K": 477, "mean_field_temperature_K": 775, "curie_weiss_temperature_K": 775, "model_keeps_the_order": true, "magnon_bandwidth_meV": 977, "mean_spins_with_what_they_induce_μB": {"Co": 0.79}, "chief_couplings": [{"pair": "Co–Co", "distance_Å": 2.35, "neighbours": 2, "J_meV": 49.2}, {"pair": "Co–Co", "distance_Å": 3.43, "neighbours": 2, "J_meV": 41.6}, {"pair": "Co–Co", "distance_Å": 3.67, "neighbours": 2, "J_meV": 10.2}, {"pair": "Co–Co", "distance_Å": 4.15, "neighbours": 4, "J_meV": -7.9}, {"pair": "Co–Co", "distance_Å": 5.7, "neighbours": 2, "J_meV": 6.4}, {"pair": "Co–Co", "distance_Å": 6.85, "neighbours": 2, "J_meV": 10.1}, {"pair": "Co–Co", "distance_Å": 7.24, "neighbours": 4, "J_meV": -3.2}, {"pair": "Co–Co", "distance_Å": 7.94, "neighbours": 4, "J_meV": 1.7}]}, "structure": {"cell": {"a": 3.425, "b": 18, "c": 3.673}, "sites": [["Sc", "4c", 0, 0.0852, 0.25], ["Mg", "4c", 0, 0.3016, 0.25], ["Co", "4c", 0, 0.4593, 0.25]], "relaxed_in": "r²SCAN", "starting_structure": "a calculated one from the Alexandria database"}, "ground_state": {"method": "r²SCAN", "program": "dft", "energy_above_hull_meV_per_atom": 71, "magnetic_order": "ferromagnetic"}, "notes_on_the_results": {"notes": ["In this calculation it is a metal. The moment on Sc (0.34 μB) counts as induced, and not as a spin. Induced moments are by Hirshfeld's partitioning.", "All of one atom's couplings add up to: Co +200 meV. The model fades them out between 12 and 24 Å, and each sum is of the faded ones, though the chief couplings are given whole.", "In the model this order is stable against every small turn, so no spiral, canting or other order lies lower.", "In one direction its order has next to no stiffness, since its layers or chains are hardly coupled or since couplings cancel, and a lone layer or chain of such spins never quite orders. So the Monte Carlo's figure is only an estimate: the temperature at which the order spreads across the finite sample that was simulated, or across one of its layers. Whether and where the real crystal orders would depend on its anisotropy and on quantum fluctuations, which are left out.", "The magnons are from linear spin-wave theory without anisotropy, and the stiffness D of ħω = Dq² is 663 meV Å², the geometric mean of three principal values that run from 250 to 1100. That is an exchange stiffness A of 3.7 pJ/m. But the long waves depend too much on distant couplings for that to be given as a value. The higher magnons would be broadened by the electrons' spin flips. The model holds these small moments at a fixed size, so its magnons may be far off.", "The response is on a k-mesh of 800 points, with a smearing of 0.1 eV.", "Moments this small change their size as they turn, which the model leaves out, so the temperatures may be wrong by a factor of two or more.", "A metal's distant couplings converge slowly. In our test on 142 metals of up to 16 atoms, by the force theorem, a k-mesh 1.5 times as fine, with the couplings faded out by 36 Å, changed the mean-field temperature by a median 1%. It changed those stiffnesses and magnon speeds that we would give as values by a median 3%, and one in ten by over 14%, and it reversed the order's stability against small turns in 9 of the metals."]}, "run_times": {"this_property": ["r²SCAN single point (6 atoms, 160 k-points, spin-polarised, light settings): 11 s on 4 vCPUs (AMD EPYC).", "r²SCAN single point with exchange couplings (6 atoms, 800 k-points, spin-polarised): 4.3 min on 8 vCPUs (Intel Xeon).", "UppASD, classical Heisenberg Monte Carlo temperature scan with the model's ground state and spin waves (2 spins and 1,032 couplings per cell, supercells of some thousands of spins): 7.8 min on 2 vCPUs (AMD EPYC).", "Together these used 51 vCPU-minutes."]}}